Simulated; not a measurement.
{"material": "amorphous Si₄₉Y₃₀Al₂₁ oxynitride with 32% N", "nominal_atomic_percent": {"Al": 8.39, "N": 19.22, "O": 40.85, "Si": 19.57, "Y": 11.98}, "how_its_cells_were_made": "The learned potential PET-MAD-S 1.6 cooled 6 melts of about 100 atoms (starting temperature 3600 to 4500 K) at 80 to 98 K/ps, with its pressure corrected to DFT's, to 45% of their starting temperature, and then to 300 K in a few ps. VASP, in r²SCAN+rVV10 without spin, then relaxed each glass's atoms and volume at 0 K. Springs kept the hot anions from pairing. So fast a quench leaves more disorder than a real glass has, and the composition may really crystallise or unmix.", "cell": "Number 5 of 6. One cell's values scatter about the glass's.", "atoms_in_the_cell": {"Al": 8, "N": 18, "O": 41, "Si": 19, "Y": 12}, "structure": {"method": "A learned potential's quench, last relaxed in r²SCAN+rVV10 by our DFT code.", "cubic_cell_side_angstrom": 10.786, "positions_angstrom": {"Al": [[1.04, 0.93, 4.02], [10.32, 8.2, 7.79], [10.48, 2.9, 2.18], [7.46, 10.3, 0.39], [3.18, 0.92, 5.62], [9.53, 0.24, 8.91], [5.07, 2.37, 3.7], [9.28, 2.81, 7.38]], "N": [[6.38, 5.26, 9.57], [6.82, 2.79, 3.46], [7.92, 3.2, 8.63], [9.15, 1.94, 2.97], [9.64, 6.87, 0.05], [7.8, 10.04, 4.96], [9.95, 9.27, 9.22], [1.29, 2.53, 3.04], [10.48, 1.89, 8.62], [5.4, 10.2, 0.52], [5.24, 9.5, 3.43], [7.87, 0.51, 9.67], [3.23, 8.37, 5.25], [7.18, 0.35, 2.08], [7.63, 2.77, 0.61], [8.65, 1.95, 5.82], [4.53, 2.08, 5.4], [6.49, 7.43, 5.26]], "O": [[5.24, 10.37, 8.58], [5.59, 1.91, 9.84], [7.25, 5.92, 1.84], [3.88, 4.75, 5.86], [10.36, 0.1, 4.77], [1.65, 1.81, 5.62], [7.49, 8.55, 10.38], [3.29, 0.83, 10.04], [2.96, 8.09, 7.78], [4.51, 1.25, 2.42], [0.19, 8.39, 2.55], [5.58, 3.68, 7.54], [2.79, 10.77, 4.19], [2.82, 8.81, 2.5], [1.41, 6.06, 0.1], [4.75, 6.17, 2.37], [0.32, 5.23, 4.44], [9.11, 6.54, 5.34], [2.29, 5.34, 2.78], [9.16, 9.68, 0.87], [9.95, 4.51, 1.81], [1.61, 9.11, 0.28], [1.02, 0.03, 2.31], [10.04, 4.26, 6.69], [5.84, 7.52, 8.07], [3.95, 5.79, 8.65], [4.34, 3.93, 3.38], [4.69, 7.34, 10.49], [3.28, 2.82, 7.63], [0.07, 2.24, 0.55], [0.7, 8.84, 6.64], [8.59, 4.29, 4.47], [2.77, 10.54, 6.89], [7.32, 5.43, 6.9], [7.55, 8.42, 2.9], [8.56, 7.81, 7.37], [3.65, 3.95, 0.9], [0.43, 6.82, 8.56], [9.04, 10.61, 7.24], [10.36, 4.48, 9.76], [1.85, 3.01, 9.8]], "Si": [[8.94, 0.26, 5.69], [7.64, 1.99, 2.09], [0.21, 2.96, 9.88], [4.86, 0.33, 9.93], [3.53, 9.28, 3.88], [5.32, 6.52, 9.24], [4.37, 3.32, 6.52], [9.23, 8.48, 10.53], [7.8, 6.89, 6.26], [6.89, 4.45, 8.16], [1.37, 9.28, 1.86], [2.31, 8.96, 6.57], [9.78, 5.06, 5.32], [6.77, 8.89, 4.27], [0.07, 6.08, 9.95], [3.73, 4.92, 2.21], [5.51, 10.74, 2.14], [8.34, 2.65, 4.33], [7.3, 2.11, 9.86]], "Y": [[4.08, 3.73, 9.55], [2.56, 7.63, 9.84], [4.38, 6.87, 6.49], [7.13, 9.44, 8.2], [2.05, 3.93, 4.57], [8.27, 4.92, 0.29], [5.99, 7.72, 1.41], [0.37, 6.21, 2.25], [2.34, 1.84, 1.2], [9.24, 9.96, 3.0], [6.51, 5.22, 3.6], [1.92, 1.29, 8.23]]}}, "density": {"method": "The volume that VASP's r²SCAN+rVV10 gave after the learned potential's quench.", "known_error": "It was 4% from the measured density (root mean square) in 45 oxide glasses and dense films.", "g_per_cm3": 3.61}, "thermal_conductivity": {"method": "Calculated by the harmonic theory of Allen and Feldman, in r²SCAN+rVV10 without spin, by our plane-wave PAW DFT code. That relaxed the cell's atoms again at its volume, to 0.003 eV/Å, and found its force constants by perturbation theory, at 500 eV and Γ. They were interpolated to 4×4×4 wavevectors, with the long-ranged forces of the Born charges. A mode's diffusivity sums its couplings to the others by the heat flux, and we gave that sum's delta function a Gaussian's standard deviation of 1.5 meV, which is four spacings of the lower half of the modes. The modes have Bose–Einstein statistics, and the structure is frozen at every temperature. Anharmonicity, the long free paths of sound waves, any electrons' heat and a film's interfaces are left out.", "known_error": "It usually reads low, and it failed its check on films. For about 55 bulk oxide glasses at room temperature, it gave a median 0.8 of the measured value, and 0.65 to 1.1 for eight in ten. About a quarter of those were measured as diffusivities, which we multiplied by our own heat capacities. For 19 oxide and nitride films the median was 0.8 too, but that range was 0.5 to 1.6, and it predicted the changes between one laboratory's films no better than assuming none. In–Zn and In–Ga–Zn oxides read 0.45 to 0.75, and no oxide of Hf or Zr could be checked. Other temperatures are nearly unchecked, and the cold values can be much lower still, as Si₃N₄'s was at 100 K.", "at_300_k_w_per_m_k": 0.827, "along_x_y_and_z_at_300_k_w_per_m_k": [0.776, 0.839, 0.867], "by_temperature_w_per_m_k": {"100 K": 0.378, "150 K": 0.546, "200 K": 0.669, "250 K": 0.76, "300 K": 0.827, "400 K": 0.918, "500 K": 0.973, "600 K": 1.01}}, "dielectric_response": {"method": "Perturbation theory in r²SCAN+rVV10 by our DFT code, on a shifted 2×2×2 mesh, with the ions' part from the harmonic modes at Γ. One soft mode can dominate that part in a cell.", "known_error": "These weren't themselves checked against measurements. In 356 oxide cells both constants were a median 2% above those of a method in VASP, whose static constant erred by about 25% against measured oxides. That one was 1.6 to 1.8 times too high for five of nine films with much La or Zr, and only 0.4 to 0.6 of the four highest measured constants, those of Nb₂O₅, SrTa₂O₆, LaLuO₃ and a bismuth borate.", "electronic_dielectric_constant": 3.34, "static_dielectric_constant": 9.77, "mean_born_charges_e": {"Al": 2.66, "N": -2.33, "O": -2.02, "Si": 3.13, "Y": 3.67}}, "run_times": ["r²SCAN+rVV10 relaxation, perturbation theory with a field and Allen–Feldman sums in our DFT code (98 atoms): 403 s on 16 vCPUs (AMD EPYC)."]}